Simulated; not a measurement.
{"formula": "Na3Sc3ZrTe8", "space_group": "R-3m", "property": "orbital make-up of the electronic states", "method": {"name": "r²SCAN+rVV10, with Löwdin's projections of the states", "program": "our DFT code", "known_error": "In our tests on 61 crystals, our DFT code and VASP agreed within 0.05 eV on a centre and 1 point on a share nine times in ten, but another choice of orbitals often changes a share by 10 to 60% of itself, and typically moves a centre by 0.1 eV, or by 0.3 for an early metal's d and 0.7 for a metal's p."}, "notes": ["Our DFT code projects the states on free atoms' orbitals, made orthogonal by Löwdin's method, and our own script averages over energy, so counts and shares are approximate.", "A shell's centre is the mean energy of the middle 80% of its filled states, over all its element's atoms, and its marks are the means around their 10% and 90% points. Its count includes its share of the bonds, so a formally empty shell has one too.", "Energies are from the valence-band top, and states are counted down to −17 eV. A shell may have gaps between its marks, so its centre is a mean and needn't be a level. Weight in a distant band can pull a mark far out, and the centre too.", "The shares of the highest filled and the lowest empty state are means over any states that are degenerate with them. Those within 0.3 eV can differ, since a flatter band nearby can outweigh that state.", "The rest of the states lies in shells that aren't named, such as most elements' outer s, or in no orbital, as between the atoms. Most metals' empty p shells aren't projected on, so their neighbours' counts and shares take in part of that weight.", "The d shell of Sc is wide enough to take in part of the neighbours' states, so its weight in the filled states can be too high.", "These states are calculated without spin–orbit coupling, which would split Te 5p, and could mix or swap the make-up of the band edges.", "The remaining notes are on the crystal's structure and ground state.", "The ground state's two gaps alone don't show whether spin–orbit coupling has inverted the bands.", "Without spin–orbit coupling, a narrow gap in r²SCAN+rVV10 of a compound of Sb, Te, Hg or Tl can be too wide as well as too narrow.", "With spin–orbit coupling a gap in r²SCAN+rVV10 is usually too narrow, unless the bands are inverted, so it needn't be nearer the real one than the gap without."], "structure": {"cell": {"a": 8.33, "c": 22.375}, "sites": [["Na", "9d", 0.5, 0, 0.5], ["Sc", "9e", 0.5, 0, 0], ["Zr", "3a", 0, 0, 0], ["Te", "6c", 0, 0, 0.2588], ["Te", "18h", 0.1659, 0.8341, 0.5919]], "relaxed_in": "r²SCAN+rVV10", "starting_structure": "a calculated one from the Alexandria database"}, "values": {"filled_shells": {"Sc 3d": {"electrons_per_atom": 1.7, "centre_eV": null, "lower_mark_eV": null, "upper_mark_eV": -1.4}, "Zr 4d": {"electrons_per_atom": 2.7, "centre_eV": null, "lower_mark_eV": null, "upper_mark_eV": -1.6}, "Te 5s": {"electrons_per_atom": 1.8, "centre_eV": -10.81, "lower_mark_eV": -11.3, "upper_mark_eV": -9.8}, "Te 5p": {"electrons_per_atom": 4.8, "centre_eV": -2.39, "lower_mark_eV": -3.8, "upper_mark_eV": -1.1}}, "shares_within_0.3_eV_of_the_valence_band_top_percent": {"Te 5p": 92, "Sc 3d": 4, "Zr 4d": 2, "the rest": 2}, "shares_within_0.3_eV_of_the_conduction_band_bottom_percent": {"Zr 4d": 47, "Sc 3d": 36, "Te 5p": 10, "Te 5s": 1, "the rest": 7}, "shares_of_the_highest_filled_state_percent": {"Te 5p": 99, "the rest": 1}, "shares_of_the_lowest_empty_state_percent": {"Zr 4d": 43, "Sc 3d": 41, "Te 5p": 7, "Te 5s": 1, "the rest": 9}}, "ground_state": {"method": "r²SCAN+rVV10", "program": "our DFT code", "energy_above_hull_meV_per_atom": 13, "magnetic_order": "none"}, "notes_on_the_results": {"notes": ["Part of Sc 3d lies far down, among the s bands, which pull its lower mark down to −6.9 eV, and can pull its centre too, which comes out at −2.40 eV, so neither is given as a value.", "Part of Zr 4d lies far down, among the s bands, which pull its lower mark down to −7.3 eV, and can pull its centre too, which comes out at −2.75 eV, so neither is given as a value."]}, "run_times": {"this_property": ["Our DFT code, r²SCAN+rVV10 single point with density of states (15 atoms, 5×5×5 k-mesh, 8×8×8 k-mesh for the density of states): 26 s on 16 vCPUs (AMD EPYC)."]}}